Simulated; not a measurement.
{"formula": "La2Fe2Ni15", "space_group": "R-3m", "property": "electric field gradients and quadrupole couplings", "method": {"name": "r²SCAN", "program": "our DFT code", "known_error": "In our tests on 74 crystals, none a known magnet or with a U, 83 quadrupole couplings lay typically 10% from the measured ones, but small ones can be far off, and in four salts with nearly degenerate d orbitals Fe's Mössbauer splittings were mostly 1.6 to 3 times too large."}, "notes": ["The gradients are for atoms at rest. Vzz is the tensor's principal value of largest size. A coupling is the size of eQVzz/h, for the isotope's tabulated quadrupole moment Q (Stone, IAEA, INDC(NDS)-0833, 2021). A site's number counts its element's sites in the structure's order.", "The gradients are those of the magnetic state, whose order, uneven filling of the orbitals or slight distortion can give a site a gradient or an asymmetry that the structure's symmetry forbids. Where it makes a site's atoms differ, the largest is given. An NQR line leaves out the hyperfine field of that order, which would split it.", "The remaining notes are on the crystal's structure and ground state.", "r²SCAN puts the magnetic metals Cr, Fe and Co too low in energy beside many of their compounds, so one that has been made can seem unstable, most of all where that element is among its competing phases.", "r²SCAN can give a metal moments that are too large, or that the real one lacks, and can choose the wrong order."], "caution": "Some of these results are doubtful; see the notes after them.", "values": {"sites": {"La": {"Vzz_1e21_V_per_m2": 8.01, "asymmetry": 0.0, "Vzz_axis": "along c (towards a neighbouring Fe)", "isotope": "139La", "quadrupole_coupling_size_MHz": 39.9, "highest_NQR_line_MHz": 8.55}, "Fe": {"Vzz_1e21_V_per_m2": -0.49, "asymmetry": 0.0}, "Ni1": {"Vzz_1e21_V_per_m2": 1.1, "asymmetry": 0.64, "isotope": "61Ni", "quadrupole_coupling_size_MHz": 4.3, "highest_NQR_line_MHz": 2.29}, "Ni2": {"Vzz_1e21_V_per_m2": 1.31, "asymmetry": 0.1, "isotope": "61Ni", "quadrupole_coupling_size_MHz": 5.15, "highest_NQR_line_MHz": 2.58}, "Ni3": {"Vzz_1e21_V_per_m2": -2.92, "asymmetry": 0.37, "isotope": "61Ni", "quadrupole_coupling_size_MHz": 11.5, "highest_NQR_line_MHz": 5.86}}}, "structure": {"cell": {"a": 8.356, "c": 12.17}, "sites": [["La", "6c", 0, 0, 0.3448], ["Fe", "6c", 0, 0, 0.0935], ["Ni", "9d", 0.5, 0, 0.5], ["Ni", "18f", 0.2892, 0, 0], ["Ni", "18h", 0.1631, 0.8369, 0.1755]], "relaxed_in": "r²SCAN", "starting_structure": "a calculated one from the Alexandria database"}, "ground_state": {"method": "r²SCAN", "program": "our DFT code", "energy_above_hull_meV_per_atom": 47, "magnetic_order": "ferromagnetic"}, "notes_on_the_results": {"notes": ["The gradient at Ni1, Ni2 and Ni3 is less sure than the known error says. In our repeats of gradients over 0.3 × 10²¹ V/m² that passed our other checks, our DFT code's and VASP's sizes differed by over a quarter at 17 of 48 sites of Ni and 12 of 44 of Ir, against 4% of all others.", "At Fe, Ni1, Ni2 and Ni3, a coarser mesh of k-points may change the gradient by up to a quarter, or by 0.04 × 10²¹ V/m² where it is small."]}, "run_times": {"this_property": ["Our DFT code, r²SCAN single point with electric field gradients, 2 runs (19 atoms, spin-polarised): 71 s (864 k-points) and 86 s (400 k-points) on 16 vCPUs."]}}